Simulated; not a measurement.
{"title": "HBr turning OH into H₂O, on hydroxylated tetragonal SrTiO₃(001), SrO-ended, with 3.3 OH that bridge two Sr and 3.3 lattice OH per nm², with its Br going to Ti", "sort": "an anion's removal by an acid", "process": "chemical etching, by neutral molecules or atoms in a vacuum, with no ions, light or solvent", "equation": "*Ti + *OH + HBr(g) → *Ti–Br + H₂O(g)", "notation": "A star marks an atom that is bound to the rest of the solid, a dot a dangling bond, and (g) one molecule or atom in the gas.", "surface": "hydroxylated tetragonal SrTiO₃(001), SrO-ended, with 3.3 OH that bridge two Sr and 3.3 lattice OH per nm².", "molecules": ["HBr, hydrogen bromide"], "series": [{"series": "A molecule parts over two of the surface's atoms (the proton's relay: none; the surface: hydroxylated tetragonal SrTiO₃(001), SrO-ended, with 3.3 OH that bridge two Sr and 3.3 lattice OH per nm²; the atoms to which its halves are drawn: Ti and OH)", "what_changes": "the etchant", "here": "HBr"}, {"series": "A molecule parts over two of the surface's atoms (the etchant: HBr; the proton's relay: none; the atoms to which its halves are drawn: a cation and OH)", "what_changes": "the surface and its site", "here": "hydroxylated tetragonal SrTiO₃(001), SrO-ended, with 3.3 OH that bridge two Sr and 3.3 lattice OH per nm²; Ti and OH"}], "method": {"slab": "The slab was cut from the bulk crystal, with 5 planes, of which the lowest 2 are held. Water was split on it, at places that were sought with the learned potential PET-MAD and ranked in r²SCAN+rVV10. Its back has the same ending, which is held too. For this record DFT relaxed all but the 52 held atoms of the slab's 120 (Sr₂₄Ti₁₆H₁₆O₆₄), in a periodic cell of 11.00 by 11.00 Å at 90° (1.21 nm²) that is 27.5 Å high.", "dft": "Plane-wave PAW DFT, with a cutoff of 540 eV (around which the plane waves fade out), a 2×2 mesh of k-points shifted from Γ by 0.5 and 0.5 of a step, Gaussian smearing of 0.01 eV and a dipole correction. Each gas is one molecule in a box, at the same cutoff. Structures were converged on r²SCAN+rVV10's own forces, to 0.03 eV/Å unless a doubt says otherwise, by our optimiser, in which a learned potential only chooses the next point. Each energy is then a single point with a search for lower electronic states, magnetic ones included. The values in HSE06-D3(BJ), rev-vdW-DF2, RPBE and ωB97M-V are such single points on r²SCAN+rVV10's structures, and not those methods' own minima or saddles. RPBE has no dispersion term, so can put a state that dispersion binds, as it does a large adsorbed molecule, far too high. The values on a finer k-mesh are single points on the same structures.", "search": "Paths were searched with the potential PET-MAD (PET-MAD-S 1.6, learned from r²SCAN without spin), with D3(BJ) added. From 2 choices of reacting atoms it relaxed 128 poses with the bonds half made, tried to climb from 2 of them to saddles, and drove the bonds from 16 other starts, and found 12 paths, repeats included. The choices were of these sorts: over two atoms that aren't bonded; over two bonded atoms. One of the lowest paths was then tried in DFT. A lower path, or another reaction altogether, may exist. Any barrier between the gas and the path's start wasn't searched for in DFT. Beside those counts, a second search from 22 new starts, with another learned potential, offered DFT no further path. The lowest product was also sought by a second search, from new starts."}, "known_errors": ["This sort of step hasn't been checked against measurements. Where 17 saddles from the same search were set against experiments, mostly for small molecules on silicon and metals, r²SCAN+rVV10's energy from the gas was off by 0.38 eV on average (70% of their mean size), and too low in 16.", "In a random 44 steps with a whole barrier, a harder search from another seed moved that by a mean 0.04 eV (3%), and lowered no highest saddle by over 0.05 eV, but in two it found only a barrier 0.3 or 0.5 eV (5 or 48%) higher. Of eight with a partial or stray path, it lowered one by 1.05 eV (75% of those barriers' mean). Of 11 with no barrier, it gave a saddle in one. ", "Energies are electronic ones, extrapolated to no smearing, with no zero-point, thermal or entropy terms and no spin–orbit coupling. They hold for this slab and coverage, and the slab's size wasn't varied for this case."], "doubts": ["Some of these results are doubtful; see the notes after them."], "reacting_bonds": {"mechanism_searched": "The molecule's Br goes to Ti. Its H goes to OH, which leaves as H₂O.", "site_and_mechanism": "over two atoms that aren't bonded", "bonds_to_form": ["Ti73–Br121", "O116–H122"], "bonds_to_break": ["Br121–H122"], "bonds_free_to_break_or_stay": ["O116–Sr100", "O116–Sr104"]}, "outcome": "No saddle was found, and the barrier is unknown. A rough scan of the bonds' lengths rose 1.68 eV above both the path's start and the products apart.", "values": [{"quantity": "barrier", "definition": "No saddle was found, in r²SCAN+rVV10. The other methods didn't test that.", "eV": null}, {"quantity": "reaction energy", "definition": "The energy of the products apart less that of the reactants apart. It's negative where the step releases energy. The surface after was relaxed from this path's end, and may not be in its lowest form.", "eV": null, "withheld_because": ["The surface after the step isn't the equation's product, since Ti73–Br121 parted again as it relaxed."]}], "states": {"about": "All of these are r²SCAN+rVV10's, unless a key names another method. An atom's number is its place in the cell, and a bonded neighbour is any atom within about 1.3 times the sum of the covalent radii, which at a saddle can be a mere contact. Energies count from the surface before the step, with any arriving gas far away. Stiff vibrations are the harmonic ones above 1300 cm⁻¹, of the atoms around the reacting bonds alone. A slab's gap and edges are those of the whole thin slab at its k-points, surface states and underside included, so they aren't the material's own. Those points omit Γ, so they can overstate even the slab's gap, and serve only to compare states. Where a molecule has no bound empty level, its LUMO is a state of its box. The dipole is the whole cell's, and is positive where its positive end is on top.", "in_order": [{"state": "the surface before the step", "is": "a minimum", "lengths_Å": {"O116–Sr100": 2.54, "O116–Sr104": 2.54}, "stiff_vibrations_per_cm": [2795, 3871], "bonded_neighbours_Å": {"Ti73": "O71 1.92, O59 1.93, O89 1.94, O84 1.94, O81 1.95, O106 2.09", "Sr100": "8 O at 2.54 to 2.93", "Sr104": "8 O at 2.54 to 2.93", "O116": "H120 0.96, Sr100 2.54, Sr104 2.54"}, "bader_charges_e": {"Ti73": 2.34, "Sr100": 1.63, "Sr104": 1.63, "O116": -1.33}, "gap_eV": {"r²SCAN+rVV10": 2.67, "HSE06-D3(BJ)": 3.81}, "band_edges_from_the_vacuum_eV": {"r²SCAN+rVV10": {"highest_filled": -4.85, "lowest_empty": -2.18}, "HSE06-D3(BJ)": {"highest_filled": -5.55, "lowest_empty": -1.74}}, "dipole_e_Å": 0.0}, {"state": "the arriving gas", "is": "a molecule of HBr", "lengths_Å": {"Br121–H122": 1.42}, "stiff_vibrations_per_cm": [2637], "bonded_neighbours_Å": {"Br121": "H122 1.42", "H122": "Br121 1.42"}, "bader_charges_e": {"Br121": -0.13, "H122": 0.13}, "homo_lumo_gap_eV": {"r²SCAN+rVV10": 6.8, "HSE06-D3(BJ)": 7.31}}, {"state": "the path's start", "is": "a minimum", "energy_eV": -2.15, "lengths_Å": {"Ti73–Br121": 4.84, "O116–H122": 0.97, "Br121–H122": 2.48, "O116–Sr100": 3.73, "O116–Sr104": 2.54}, "stiff_vibrations_per_cm": [1646, 2929, 3421, 3638], "bonded_neighbours_Å": {"Ti73": "O81 1.91, O59 1.91, O71 1.92, O89 1.94, O84 1.98, O106 2.13", "Sr100": "O96 2.50, O107 2.53, O89 2.60, O81 2.65, O80 2.67, O70 2.75, O95 2.82, Br121 3.08", "Sr104": "9 O at 2.49 to 2.99", "O116": "H122 0.97, H120 1.01, Sr104 2.54", "Br121": "Sr100 3.08, Sr101 3.64", "H122": "O116 0.97"}, "bader_charges_e": {"Ti73": 2.33, "Sr100": 1.6, "Sr104": 1.63, "O116": -1.28, "Br121": -0.78, "H122": 0.59, "sum over the atoms from the gas": -0.19}, "gap_eV": {"r²SCAN+rVV10": 2.69, "HSE06-D3(BJ)": 3.83}, "dipole_e_Å": -0.72, "other_bonds_since_the_reactants": "Sr100–Br121 and Sr101–Br121 formed"}, {"state": "the path's end", "is": "no minimum, but the point to which the atoms were dragged", "energy_eV": 0.55, "lengths_Å": {"Ti73–Br121": 3.08, "O116–H122": 0.96, "Br121–H122": 3.02, "O116–Sr100": 3.94, "O116–Sr104": 2.68}, "other_bonds_since_the_reactants": "Sr100–Br121, Sr101–Br121 and Sr104–O106 formed, and O59–Ti73, O84–Sr98 and Sr101–O106 parted"}, {"state": "the surface after the step", "is": "a minimum", "lengths_Å": {"Ti73–Br121": 4.75}, "stiff_vibrations_per_cm": [3359], "bonded_neighbours_Å": {"Ti73": "O81 1.90, O71 1.92, O59 1.92, O89 1.93, O84 1.99, O106 2.12", "Sr100": "O96 2.50, O107 2.54, O89 2.62, O81 2.66, O80 2.69, O70 2.75, O95 2.82, Br121 3.07", "Sr104": "8 O at 2.50 to 2.84", "Br121": "Sr100 3.07, Sr101 3.51"}, "bader_charges_e": {"Ti73": 2.33, "Sr100": 1.61, "Sr104": 1.63, "Br121": -0.8}, "gap_eV": {"r²SCAN+rVV10": 2.69, "HSE06-D3(BJ)": 3.83}, "band_edges_from_the_vacuum_eV": {"r²SCAN+rVV10": {"highest_filled": -5.79, "lowest_empty": -3.1}, "HSE06-D3(BJ)": {"highest_filled": -6.5, "lowest_empty": -2.67}}, "dipole_e_Å": -0.64, "other_bonds_since_the_reactants": "Sr100–Br121 and Sr101–Br121 formed"}, {"state": "the leaving gas", "is": "a molecule of H₂O", "lengths_Å": {"O116–H122": 0.96}, "stiff_vibrations_per_cm": [1642, 3810, 3912], "bonded_neighbours_Å": {"O116": "H120 0.96, H122 0.96", "H122": "O116 0.96"}, "bader_charges_e": {"O116": -1.13, "H122": 0.57}, "homo_lumo_gap_eV": {"r²SCAN+rVV10": 7.22, "HSE06-D3(BJ)": 7.97}}]}, "structures": {"about": "Positions in Å of the reacting groups and the atoms that hold them, with the vacuum along +z. The minima and saddles are r²SCAN+rVV10's. The slab is periodic in its plane, so two bonded atoms may be printed a cell apart.", "the path's start": "O59 2.63 8.43 12.44; O71 4.08 6.87 14.18; Ti73 2.76 8.27 14.34; O81 4.13 9.58 14.55; O84 1.34 6.89 14.36; O89 1.41 9.63 14.59; Sr100 2.77 11.13 16.23; Sr101 5.58 8.26 16.37; Sr104 -0.03 8.21 16.21; O106 2.71 7.88 16.43; O116 0.13 9.57 18.35; H120 0.13 10.36 17.73; Br121 3.42 9.75 18.90; H122 0.95 9.63 18.86", "the surface after the step": "O59 2.65 8.43 12.43; O71 4.06 6.86 14.17; Ti73 2.77 8.26 14.34; O81 4.15 9.56 14.59; O84 1.32 6.91 14.33; O89 1.43 9.64 14.54; Sr100 2.77 11.12 16.24; Sr101 5.62 8.28 16.41; Sr104 -0.01 8.29 16.17; O106 2.60 7.87 16.41; Br121 3.48 9.63 18.83"}, "notes_on_the_results": {"doubts": ["This slab is the plain cut of the crystal's low-temperature form, and leaves out any reconstruction of the real face. Its octahedra have turned to tilt mainly about an axis in the plane, unlike the bare slab's. Its indices are the cubic cell's.", "The path's start is a minimum at -2.15 eV in r²SCAN+rVV10, in which Br121–H122 parted already. No saddle was located for that, and the path covers only the way on from there.", "One of the potential's lowest adsorbed complexes reacted as DFT relaxed it, by this step or another, so there may be a way with no barrier."]}, "run_times": ["search for the step's paths with the learned potential PET-MAD and D3(BJ) (122 atoms): 4,575 s on 16 vCPUs (AMD EPYC).", "starts for a second search with the learned potential PET-MAD and D3(BJ) (122 atoms): 568 s on 8 vCPUs (AMD EPYC).", "searches for saddles and their ends with a learned potential, and not DFT (122 atoms): 267 s on one shared H100.", "r²SCAN+rVV10 relaxation, with the learned potential PET-MAD choosing the steps, 3 runs (119 to 122 atoms): 119 to 898 s each on 16 vCPUs (AMD EPYC 9755, Intel Xeon).", "r²SCAN+rVV10 single point, with a search for lower electronic states, 5 runs (119 to 122 atoms): 240 to 691 s each on 16 vCPUs (AMD EPYC, AMD EPYC 9755, Intel Xeon).", "r²SCAN+rVV10 relaxation of a molecule in the DFT code, with the learned potential PET-MAD choosing the steps, 2 runs (2 to 3 atoms): 13 to 25 s each on 8 vCPUs (AMD EPYC, AMD EPYC 9755).", "r²SCAN+rVV10 single point of a molecule in the DFT code, with a search for lower electronic states, 4 runs (2 to 3 atoms): 14 to 38 s each on 8 vCPUs (AMD EPYC, AMD EPYC 9755, Intel Xeon).", "r²SCAN+rVV10 search for saddles and their ends in the DFT code, with the learned potential PET-MAD choosing the steps (122 atoms): 3,821 s on 16 vCPUs (Intel Xeon Platinum 8488C).", "search for the lowest product with the learned potential PET-MAD and D3(BJ) (122 atoms): 363 s on 16 vCPUs (AMD EPYC).", "first guesses at the step's saddles with the learned potential PET-MAD and D3(BJ) (122 atoms): 698 s on 16 vCPUs (AMD EPYC).", "relaxations with a learned potential, and not DFT (119 atoms): 25 s on one shared H100.", "relaxations with the learned potential PET-MAD and D3(BJ) (119 atoms): 73 s on 8 vCPUs (AMD EPYC).", "rev-vdW-DF2 single point of a molecule in the DFT code, with a search for lower electronic states, 2 runs (2 to 3 atoms): 11 to 14 s each on 8 vCPUs (AMD EPYC, Intel Xeon).", "RPBE single point of a molecule in the DFT code, with a search for lower electronic states, 2 runs (2 to 3 atoms): 6 to 7 s each on 8 vCPUs (AMD EPYC, Intel Xeon).", "HSE06-D3(BJ) single point of a molecule in the DFT code, with a search for lower electronic states, 2 runs (2 to 3 atoms): 12 to 13 s each on 8 vCPUs (AMD EPYC, Intel Xeon).", "ωB97M-V single point of a molecule in the DFT code, with a search for lower electronic states, 2 runs (2 to 3 atoms): 33 to 39 s each on 8 vCPUs (AMD EPYC, Intel Xeon).", "rev-vdW-DF2 single point, with a search for lower electronic states (120 atoms): 197 s on 16 vCPUs (Intel Xeon).", "RPBE single point, with a search for lower electronic states (120 atoms): 315 s on 16 vCPUs (Intel Xeon).", "HSE06-D3(BJ) single point, with a search for lower electronic states (120 atoms): 4,086 s on 16 vCPUs (Intel Xeon).", "a run of the DFT code that needed more memory, 2 runs (119 to 120 atoms): 1,768 to 2,756 s each on 16 vCPUs (AMD EPYC, Intel Xeon).", "ωB97M-V single point, with a search for lower electronic states (120 atoms): 3,235 s on 32 vCPUs (AMD EPYC).", "r²SCAN+rVV10 single point, with a search for lower electronic states (120 atoms): 383 s on 32 vCPUs (Intel Xeon).", "rev-vdW-DF2 single points on 2 structures in the DFT code, with a search for lower electronic states (122 atoms): 218 s on 16 vCPUs (AMD EPYC).", "RPBE single points on 2 structures in the DFT code, with a search for lower electronic states (122 atoms): 380 s on 16 vCPUs (Intel Xeon).", "HSE06-D3(BJ) single points on 2 structures in the DFT code, with a search for lower electronic states (122 atoms): 3,183 s on 16 vCPUs (Intel Xeon).", "ωB97M-V single points on 2 structures in the DFT code, with a search for lower electronic states (122 atoms): 13,691 s on 32 vCPUs (Intel Xeon).", "r²SCAN+rVV10 single points on 2 structures in the DFT code, with a search for lower electronic states (122 atoms): 1,630 s on 32 vCPUs (AMD EPYC 9755).", "r²SCAN+rVV10 force constants by finite differences in the DFT code, 3 runs (119 to 122 atoms): 962 to 3,099 s each on 16 vCPUs (AMD EPYC, Intel Xeon).", "r²SCAN+rVV10 force constants by finite differences in the DFT code, 2 runs (2 to 3 atoms): 20 to 73 s each on 8 vCPUs (AMD EPYC, Intel Xeon)."]}